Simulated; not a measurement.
{"formula": "C18H32Cl2CoN12O4", "space_group": "P-1", "property": "band gap", "method": {"name": "HSE06, without phonons or spin–orbit coupling", "program": "dft", "known_error": "In our tests on 44 magnetic insulators of 3d metals, HSE06 missed the measured gap, mostly an edge of absorption, by 0.7 eV on average, and was usually too wide."}, "notes": ["Excitations within a partly filled d shell can absorb light far below this gap.", "Coordinates of k are in the reciprocal axes of the conventional cell.", "The remaining notes are on the crystal's structure and ground state.", "r²SCAN+rVV10 can choose the wrong magnetic order, or give one to a crystal that really has none."], "caution": "The crystal's structure or ground state is in some doubt; see the notes after the results.", "values": {"band_gap_eV": 4.6, "gap_type": "direct", "valence_top_at": "zone-boundary point k = (0, 0.5, 0)", "conduction_bottom_at": "zone-boundary point k = (0, 0.5, 0)", "least_direct_gap_eV": 4.6}, "structure": {"cell": {"a": 8.672, "b": 8.264, "c": 10.424, "alpha": 80.69, "beta": 85.55, "gamma": 64.52}, "sites": [["Co", "1a", 0, 0, 0], ["C", "2i", 0.0468, 0.458, 0.7695], ["C", "2i", 0.0838, 0.33, 0.8777], ["C", "2i", 0.1299, 0.6712, 0.2146], ["C", "2i", 0.2021, 0.0728, 0.1964], ["C", "2i", 0.2354, 0.9282, 0.754], ["C", "2i", 0.2726, 0.6701, 0.8647], ["C", "2i", 0.3852, 0.8638, 0.0929], ["C", "2i", 0.3855, 0.6339, 0.7624], ["C", "2i", 0.47, 0.8736, 0.1947], ["O", "2i", 0.015, 0.819, 0.5371], ["O", "2i", 0.3438, 0.6219, 0.4494], ["N", "2i", 0.027, 0.7509, 0.1135], ["N", "2i", 0.0887, 0.5452, 0.2874], ["N", "2i", 0.179, 0.8545, 0.8586], ["N", "2i", 0.2169, 0.9882, 0.0954], ["N", "2i", 0.352, 1.0072, 0.2587], ["N", "2i", 0.3594, 0.7993, 0.6936], ["H", "2i", 0.0894, 0.1909, 0.4825], ["H", "2i", 0.087, 0.1808, 0.2254], ["H", "2i", 0.1055, 0.5457, 0.7271], ["H", "2i", 0.154, 0.4603, 0.3673], ["H", "2i", -0.0224, 0.928, 0.5764], ["H", "2i", 0.1825, 0.2885, 0.9486], ["H", "2i", 0.2318, 0.7011, 0.2401], ["H", "2i", 0.1925, 0.0707, 0.7197], ["H", "2i", 0.2294, 0.6886, 0.4828], ["H", "2i", 0.2519, 0.5777, 0.9421], ["H", "2i", 0.3711, 0.0491, 0.3407], ["H", "2i", 0.3783, 0.4986, 0.4921], ["H", "2i", 0.4007, 0.2013, 0.7714], ["H", "2i", 0.4326, 0.7755, 0.0194], ["H", "2i", 0.4252, 0.8194, 0.612], ["H", "2i", 0.4776, 0.5095, 0.7311], ["Cl", "2i", 0.315, 0.2213, 0.5056]], "relaxed_in": "r²SCAN+rVV10", "starting_structure": "a measured one from the Crystallography Open Database"}, "ground_state": {"method": "r²SCAN+rVV10", "program": "dft", "energy_above_hull_meV_per_atom": 159, "band_gap_eV": 1.75, "magnetic_order": "ferromagnetic", "kind_of_order_is_decided_in_this_method": false}, "notes_on_the_results": {"notes": ["Both edges belong to the minority spin.", "The valence bands are as high at the zone-boundary point k = (0, 0.5, 0.5), to within 0.01 eV.", "The remaining notes are on the crystal's structure and ground state.", "The crystal's relaxation moved far from the starting structure.", "Its volume ends 7% smaller and its cell's b ends 9% shorter than in the measured structure from which it began. The calculation leaves out thermal and zero-point expansion.", "The magnetic order is undecided, since the lowest states are too close to rank with confidence. The spins lie 8.3 Å or more apart and hardly couple, so they would be paramagnetic at all but the lowest temperatures.", "With one of its ions in another spin state, the crystal lies about as low, and the real one may be in that state."]}, "run_times": {"this_property": ["HSE06 single point with band energies (69 atoms, 12 k-points, bands at 6 k-points, spin-polarised): 99 s on 32 vCPUs (Intel Xeon)."]}}